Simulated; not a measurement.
{"molecule": "SiH3(NsBu2)", "what": "The cross section and rate for the ionisation of (di-sec-butylamino)silane (DSBAS) by electrons, with its polarisability, in the gas", "formula": "C8H21NSi", "ligands": {"NsBu2": "di-sec-butylamido"}, "about": "Each species is calculated as one molecule in vacuum, in its lowest form found. Molecules are chosen to fill series, and some have never been made.", "series": ["The ions of SiH3X, in the gas", "The ions of SiHₙ(NsBu2), in the gas"], "method": {"structure": "The lowest form found of the neutral, a singlet, from starts that the learned potential OrbMol-v2 proposed. It was relaxed in ωB97X-D3(BJ), in PySCF.", "cross_section": "The binary-encounter-Bethe (BEB) model of Kim and Rudd (Phys. Rev. A 50, 3954), a formula with no fitted constant, on the binding and kinetic energies of Hartree–Fock orbitals from PySCF 2.15.1. Those are in def2-TZVP. The level with the largest share (99%) of the orbital that ωB97X-D3(BJ)'s ion lacks is moved to ωB97M-V's vertical ionisation energy, as is any that lies above that, and the others keep Hartree–Fock's energies, which are often too deep. The rates depend strongly on those levels, so they're rougher than the peak. It's the total over all the ions that a collision gives, but leaves out excitation followed by autoionisation. Orbitals of like energies are listed together. Atoms beyond Ne have that basis uncontracted, and SBKJC core potentials, after Huo and Kim (Chem. Phys. Lett. 319, 576). Ionisation from those cores is left out.", "on_G₀W₀'s_levels": "The same sum, on ωB97X-D3(BJ)'s orbitals in that basis, with their binding energies from PySCF's G₀W₀ (density-fitted, by analytic continuation), and with no level moved. Each estimates a band of the photoelectron spectrum, without spin–orbit coupling, though beyond about 20 eV a real band often breaks up into satellites. Levels that DFT puts deeper than 40 eV only keep DFT's energies, and are marked so. A level's make-up is Löwdin's, in the free atoms' orbitals.", "dipole_and_polarisability": "ωB97M-V without its VV10 term, in PySCF, with all electrons in x2c-TZVPPall and diffuse functions. The polarisability is the electronic part alone, from the dipole in small static fields."}, "checks_against_measurements": ["On 13 measured peak cross sections of main-group molecules (etchants, CO2 and halides of Si, Ga, Ge and Sn), BEB on Hartree–Fock's levels is off by a mean of 1.54 Å² (20.6%), and it misses the limits that were set beforehand (20% in values, 50% in their differences, and 85% of those with the right sign). Its mean signed error is -9.8%, and its largest is 3.71 Å². Its differences between related molecules are 38% off, and 10 of the 11 that are clearly not zero have the right sign. On those 13, BEB on G₀W₀'s levels is off by 22.7%, and misses the limits too. On 7 more (alcohols, oxides of nitrogen and C2H2), which are too few to judge, the two are off by 12.5% and 20.6%, or 16.1% and 19.5% with a rough value for SiMe4.", "The rates, and the cross sections away from the peak, aren't checked.", "On 240 measured photoelectron bands up to 20 eV, of 50 small closed-shell molecules with no metal (matched in order), G₀W₀ is off by a mean of 0.24 eV (1.6%) and at most 1.0 eV, which passes the limit of 3% that was set beforehand. On 58 measured first bands of closed shells, many with heavy atoms, G₀W₀ is off by a mean of 0.15 eV (1.3%) and at most 0.5 eV, which passes the limit of 3% that was set beforehand. Radicals' aren't checked.", "On 16 measured polarisabilities (of hydrides, halides, three metallocenes and OsO4), ωB97M-V is off by a mean of 0.31 Å³ (3.6%), which passes the limit of 6% that was set beforehand, as do its trends. It had no case like this one, so this counts as unchecked."], "vertical_ionisation_energy_eV": {"ωB97M-V": 7.98, "PBE0-D3(BJ)": 7.76, "r²SCAN-D4": 7.64, "B2GP-PLYP-D3(BJ)": 7.94, "CCSD(T)": 8.04}, "Hartree–Fock_orbitals_[binding_eV,kinetic_eV,electrons]": [[9.4, 43.8, 2, "moved to the ionisation energy"], [11.9, 32.4, 2], [12.5, 32.9, 4], [12.8, 22.4, 4], [13.1, 30.5, 4], [13.6, 29.9, 4], [14.2, 29.5, 4], [14.6, 28.2, 2], [15.0, 30.1, 2], [15.2, 26.8, 2], [15.8, 27.0, 4], [16.7, 26.7, 6], [17.8, 23.6, 2], [18.9, 24.5, 2], [20.9, 30.2, 2], [21.7, 32.7, 2], [23.3, 35.4, 2], [23.8, 35.1, 2], [26.4, 36.3, 4], [27.9, 37.4, 2], [29.2, 35.6, 2], [32.8, 43.2, 2], [305.5, 435.9, 16], [422.4, 601.8, 2]], "BEB_cross_section_Å²": {"8 eV": 0.00298, "10 eV": 0.376, "12 eV": 0.741, "15 eV": 2.78, "20 eV": 8.69, "30 eV": 17.7, "50 eV": 25.3, "70 eV": 27.0, "100 eV": 26.2, "200 eV": 20.7, "500 eV": 12.1, "1000 eV": 7.29}, "its_peak": {"eV": 74, "Å²": 27.0}, "BEB_rate_coefficient_for_Maxwellian_electrons_m³_per_s": {"kT = 2 eV": {"value": 5.9e-16, "with_the_methods'_highest_and_lowest_ionisation_energies": [5.8e-16, 6.9e-16]}, "kT = 3 eV": {"value": 4.6e-15, "with_the_methods'_highest_and_lowest_ionisation_energies": [4.5e-15, 4.9e-15]}, "kT = 5 eV": {"value": 3.1e-14, "with_the_methods'_highest_and_lowest_ionisation_energies": [3.1e-14, 3.2e-14]}, "kT = 10 eV": {"value": 1.7e-13, "with_the_methods'_highest_and_lowest_ionisation_energies": [1.7e-13, 1.8e-13]}}, "on_G₀W₀'s_levels": {"G₀W₀_levels_[binding_eV,kinetic_eV,electrons,make-up]": [[8.3, 45.0, 2, "65% N 2p"], [11.1, 33.2, 2, "42% C 2p, 39% H 1s"], [11.7, 33.7, 4, "58% C 2p, 34% H 1s"], [12.1, 25.4, 6, "45% H 1s, 33% C 2p"], [12.4, 30.7, 2, "48% C 2p, 32% H 1s"], [12.6, 31.6, 2, "57% C 2p, 32% H 1s"], [12.9, 29.5, 2, "53% C 2p, 36% H 1s"], [13.3, 30.2, 4, "58% C 2p, 33% H 1s"], [13.8, 29.9, 4, "58% C 2p, 30% H 1s"], [14.3, 27.3, 2, "59% C 2p, 32% H 1s"], [14.7, 27.8, 4, "67% C 2p, 27% H 1s"], [15.4, 27.3, 6, "60% C 2p, 23% H 1s"], [16.4, 24.4, 2, "51% C 2p, 26% H 1s"], [17.3, 26.5, 2, "37% C 2p, 31% H 1s"], [18.8, 29.7, 2, "27% H 1s, 24% C 2p"], [19.5, 32.5, 2, "30% C 2p, 30% H 1s"], [20.7, 36.0, 2, "39% C 2s, 32% H 1s"], [21.1, 35.8, 2, "38% C 2s, 30% H 1s"], [23.2, 37.1, 4, "50% C 2s, 27% H 1s"], [24.2, 38.2, 2, "49% C 2s, 22% H 1s"], [25.3, 36.4, 2, "63% C 2s, 20% H 1s"], [27.7, 43.5, 2, "36% N 2s, 33% C 2s"], [279.6, 435.5, 16, "99% C 1s", "DFT's"], [391.4, 601.3, 2, "100% N 1s", "DFT's"]], "BEB_cross_section_Å²": {"10 eV": 0.282, "12 eV": 0.744, "15 eV": 3.81, "20 eV": 10.8, "30 eV": 20.9, "50 eV": 28.8, "70 eV": 30.2, "100 eV": 29.1, "200 eV": 22.8, "500 eV": 13.2, "1000 eV": 7.93}, "its_peak": {"eV": 71, "Å²": 30.2}, "BEB_rate_coefficient_for_Maxwellian_electrons_m³_per_s": {"kT = 2 eV": 6.6e-16, "kT = 3 eV": 5.5e-15, "kT = 5 eV": 3.8e-14, "kT = 10 eV": 2.1e-13}, "agreement": "Its first level, at 8.31 eV, is 4% above ωB97M-V's vertical ionisation energy. Its peak is 12% above that on Hartree–Fock's levels, and its rate at kT = 3 eV is 21% above theirs."}, "in_ωB97M-V": {"dipole_moment_D": 1.33, "mean_polarisability_Å³": 19.9}, "atoms_in_ωB97X-D3(BJ)_Å": "Si 0.000 0.000 0.000; H -1.026 0.872 -0.632; H 0.307 0.496 1.367; H 1.251 0.150 -0.807; C -0.538 -3.318 3.531; C -0.833 -2.276 2.453; C -0.172 -2.562 1.095; C 1.357 -2.624 1.179; N -0.619 -1.598 0.080; C -1.317 -2.127 -1.099; C -0.463 -3.118 -1.899; C -2.693 -2.709 -0.742; C -3.663 -1.666 -0.195; H -0.790 -4.334 3.183; H -1.129 -3.122 4.439; H 0.523 -3.321 3.826; H -0.520 -1.276 2.799; H -1.920 -2.215 2.285; H -0.523 -3.557 0.775; H 1.770 -1.672 1.553; H 1.788 -2.814 0.184; H 1.696 -3.422 1.856; H -1.504 -1.259 -1.757; H 0.505 -2.668 -2.166; H -0.266 -4.039 -1.326; H -0.976 -3.412 -2.828; H -3.119 -3.178 -1.645; H -2.562 -3.528 -0.012; H -3.869 -0.887 -0.947; H -3.246 -1.166 0.692; H -4.626 -2.121 0.088", "run_times": ["ωB97X-D3(BJ) relaxations of a neutral species, with its vibrations, and its single points in four functionals and with spin–orbit coupling, and its ions at that structure, its Hartree–Fock orbitals and its dipole in small fields, in PySCF (31 atoms): 1,172 s on 16 vCPUs (AMD EPYC).", "ωB97X-D3(BJ) single points of a neutral and its cation, with the neutral's Hartree–Fock orbitals and G0W0 levels, in PySCF (31 atoms): 249 s on 16 vCPUs (Intel Xeon)."]}